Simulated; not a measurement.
{"formula": "Ag2Al3", "space_group": "R-3m", "property": "relaxed structure and formation energy", "method": {"name": "r²SCAN", "program": "dft", "known_error": "On alloys and other crystals with few anions or none in our tests, it missed measured formation enthalpies by 0.05 eV per atom and volumes by 1.5% on average. Its competing phases and elements may have used any of our builds. Put on one zero, their energies agreed within 0.13 meV per atom in nine of ten, but about one magnetic run in fifty ended in another state."}, "notes": ["A learned potential took the relaxation's first steps, and DFT finished it. No distortion of lower symmetry was looked for, except any that an order of spins or orbitals brings, so the crystal may be unstable against one.", "The hull is built from a list of measured and predicted phases of these elements, in the same method. Most of those were relaxed by a learned potential and then loosely by DFT, which in a few left the potential's cell as it was.", "In our tests the cohesive energies of 22 transition metals missed by 0.4 eV per atom on average, and a compound carries its elements' errors in proportion.", "The states at the Fermi level are averaged over about 0.1 eV.", "A label such as Al1 counts that element's sites, in the structure's order.", "The formation energy is relative to fcc Ag and fcc Al."], "values": {"formation_energy_eV_per_atom": -0.018, "energy_above_hull_meV_per_atom": 16, "cohesive_energy_eV_per_atom": 3.32, "band_gap_eV": 0.0, "states_at_fermi_level_per_eV_per_atom": 0.27, "unenhanced_sommerfeld_coefficient_mJ_per_K2_per_mol_of_atoms": 0.63, "density_g_per_cm3": 6.01, "volume_Å3_per_atom": 16.4, "magnetic_order": "none", "dimensions_of_bonding": 3, "is_polar": false, "nearest_neighbours_Å": {"Al–Al": 2.76, "Ag–Al": 2.77}, "neighbours": {"Ag": "6 Al (3 at 2.77 and 3 at 2.78 Å) and 6 Ag at 2.94 Å [cuboctahedron]", "Al1": "6 Ag at 2.78 Å and 6 Al at 2.94 Å [cuboctahedron]", "Al2": "9 Al (3 at 2.76 and 6 at 2.94 Å) and 3 Ag at 2.77 Å [cuboctahedron]"}, "lowest_mixture_of_other_formulas": [{"formula": "AgAl", "space_group": "Pmmn", "share_of_atoms": 0.8, "formation_energy_eV_per_atom": -0.043, "structure_is_from": "Alexandria"}, {"formula": "Al", "share_of_atoms": 0.2}], "energy_above_that_mixture_meV_per_atom": 16}, "structure": {"cell": {"a": 2.94, "c": 32.863}, "sites": [["Ag", "6c", 0, 0, 0.4003], ["Al", "3a", 0, 0, 0], ["Al", "6c", 0, 0, 0.1999]], "relaxed_in": "r²SCAN", "before_relaxation": {"source": "a calculated one from the Alexandria database", "space_group": "R-3m", "cell": {"a": 3.009, "c": 32.568}, "sites": [["Ag", "6c", 0, 0, 0.4002], ["Al", "3a", 0, 0, 0], ["Al", "6c", 0, 0, 0.2003]]}}, "notes_on_the_results": {"notes": ["Another structure of this formula, one from Alexandria in space group Immm, lies 7 meV per atom above the crystal.", "No lower state came from starting with parallel spins."]}, "run_times": {"relaxation_and_ground_state": ["The learned potential PET-MAD, first guess at the structure, which DFT may not use (5 atoms): 13 s on 4 vCPUs (AMD EPYC).", "r²SCAN single point, 5 runs (5 atoms): from 5 s (432 k-points, light settings) to 7 s (432 k-points, spin-polarised, light settings) on 4 vCPUs (AMD EPYC), summing to 31 s.", "r²SCAN relaxation (5 atoms, 578 k-points, 10 steps): 16 s on 4 vCPUs (AMD EPYC).", "r²SCAN relaxation (5 atoms, 1,323 k-points, 5 steps): 9 s on 16 vCPUs (AMD EPYC).", "r²SCAN single point with band energies (5 atoms, 675 k-points, bands at 280 k-points): 9 s on 4 vCPUs (AMD EPYC).", "Together these used 7.0 vCPU-minutes."]}}